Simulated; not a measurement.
{"formula": "InCrAsO6", "space_group": "P4_2nm", "property": "magnetocrystalline anisotropy and orbital moments", "method": {"name": "r²SCAN with spin–orbit coupling, in the projected form, by second variation, without the spins' canting", "program": "dft", "known_error": "Our tests hardly cover such a crystal, and so don't give its error. r²SCAN has no unique form for spins that can tilt. On 60 random magnets with small cells, in the DFT code but with older PAW data and coarser k-meshes, the spin–orbit part in its multicollinear form, which we trust less, differed from the projected form's by a median of 21%, and had the other sign for 6."}, "notes": ["The anisotropy is for 0 K, and includes the dipolar energy. We haven't tested the orbital moments against measurements.", "An element's sites are numbered as they come in the structure.", "The remaining notes are on the crystal's structure and ground state.", "r²SCAN+U can choose the wrong magnetic order, or give one to a crystal that really has none."], "caution": "Some of these results are doubtful; see the notes after them.", "structure": {"cell": {"a": 4.548, "c": 9.026}, "sites": [["In", "2a", 0, 0, 0], ["Cr", "2a", 0, 0, 0.3306], ["As", "2a", 0, 0, 0.6638], ["O", "4c", 0.1767, 0.1767, 0.5041], ["O", "4c", 0.2036, 0.2036, 0.8133], ["O", "4c", 0.2166, 0.2166, 0.1777]], "relaxed_in": "r²SCAN+U (U = 1 eV on Cr)", "starting_structure": "a calculated one from the Alexandria database"}, "values": {"anisotropy_constant_MJ_per_m3": 0.04, "anisotropy_energy_meV_per_magnetic_atom": 0.023, "easy_axis": "c", "direction_is_clear_of_the_known_error": false, "spin_magnetisation_T": 0.25, "orbital_moments_μB": {"spins along c": {"Cr": -0.026}, "spins along a": {"Cr": -0.031}}}, "ground_state": {"method": "r²SCAN+U", "program": "dft", "energy_above_hull_meV_per_atom": 127, "magnetic_order": "ferromagnetic"}, "notes_on_the_results": {"notes": ["These values may be far off, even in sign, since it is an insulator whose Cr has 2 of one spin's d orbitals, and none of the other's, over 80% full.", "Spin–orbit coupling is added to the collinear state by second variation. In r²SCAN the spin moments within atomic spheres are Cr 1.76, O2 −0.06 μB. This calculation leaves out the U, so its moments and gap differ from the ground state's. Without spin–orbit coupling, and on a rough k-mesh, the gap is about 0.3 eV.", "The easy axis comes out as c. Spins at right angles to it, along a, cost 0.0232 meV per magnetic atom more, so K = 0.0399 MJ/m³, to within about 0.0050 from the k-points and their smearing. K is less than semilocal functionals usually miss by in an insulator, so which direction is easier isn't settled.", "In meV per magnetic atom, the energy along a less that along c is made of +0.0207 from spin–orbit coupling in second variation and +0.0025 from the dipolar fields between the atoms (without a sample's shape). Half the change in each element's spin–orbit energy is In +0.0036, Cr +0.0243, As −0.0020, O −0.0055. That splits what two elements cause together equally between them, and would add up to the first part if second order were exact.", "Orbital moments are means over a site's atoms, projected on orthogonalised (Löwdin) atomic orbitals, in second variation, and positive where parallel to the atom's spin.", "The anisotropy field 2|K|/M would be 0.40 T and the hardness 0.90, but no field, magnetic hardness or energy product is given as a value, since K's sign isn't settled.", "The dipolar part is summed over the spin density of the run without spin–orbit coupling. It leaves out each atom's field on itself, taking an atom to be all the points that lie nearest to it.", "In its projected form, r²SCAN sees the spin density only along the direction that is being tested, so a tilt of the spins away from that direction has no exchange field. Symmetry lets the spins cant when they lie along some of these directions. The projected form leaves out the energy of that canting, which can exceed the whole anisotropy, and reverse its sign. Second variation in the multicollinear form, which includes canting but can also give an ion a false anisotropy, above all one of spin ½, would make the whole energy along a less that along c +0.050 meV per magnetic atom, in place of +0.023.", "The finest k-mesh has 576 points, with a smearing of 0.05 eV. The directions are compared by their free energies at that smearing. The PAW data and the cutoff, of 594 eV, are the defaults of the DFT code.", "The remaining notes are on the crystal's structure and ground state.", "In our tests on oxides of tetravalent or pentavalent Cr, so narrow a gap in r²SCAN with a U was typically a quarter of HSE06's. So it may be several times too narrow, though the only one that we could set against measurement was too wide."]}, "run_times": {"this_property": ["r²SCAN single point (18 atoms, 72 k-points, spin-polarised): 18 s on 4 vCPUs (Intel Xeon).", "NumPy and SciPy, dipolar sum over the spin density: 10 s on 4 vCPUs (Intel Xeon).", "r²SCAN single point with force-theorem magnetic anisotropy, continued from the converged state, 2 runs (18 atoms, 72 k-points, 576-point k-mesh for the non-self-consistent bands, spin-polarised): 1.9 to 2.5 min each on 4 vCPUs (Intel Xeon).", "Together these used 19 vCPU-minutes."]}}